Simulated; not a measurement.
{"formula": "MgHfZn2", "space_group": "P4/mmm", "property": "optical response and colour of a metal", "method": {"name": "r²SCAN", "program": "dft", "known_error": "In our tests on 21 metals, its reflectance near 633 nm missed the measured one by 4 percentage points in the median, but by 19 to 28 in copper, TiN and AuAl₂, and in an earlier test by 38 in VN."}, "notes": ["The spectrum is that of independent particles, without local fields or spin–orbit coupling. The free electrons' damping isn't calculated, but taken as 0.1 eV. The transitions between bands are smeared by 0.1 eV, and their lifetimes, which would smooth peaks and dips, are left out.", "A reflectance is a flat surface's at normal incidence, and the colour is that of its mirror reflection in daylight. They and ε are means over polarisations. The film is free-standing and has that mean ε, and the sunlight is AM1.5G. The sphere is far smaller than the wavelength, and a value for a range is a mean over photon energy. The dip is the lowest clear local minimum from 390 to 750 nm, and its place is only rough.", "The lowest plasmon is taken as the first energy at which ε₁ rises through zero with an ε₂ under 2, or under 5 if that zero is sharp. The strongest peak of energy loss can lie far higher. Over 8 eV ε₁ often grazes zero, so the plasmon can be many eV wide, and another zero could have counted. Its energy hasn't been tested against measurement."], "structure": {"cell": {"a": 3.098, "c": 7.241}, "sites": [["Mg", "1a", 0, 0, 0], ["Hf", "1b", 0, 0, 0.5], ["Zn", "2h", 0.5, 0.5, 0.2438]], "relaxed_in": "r²SCAN", "starting_structure": "a calculated one from the Alexandria database"}, "values": {"unscreened_plasma_energy_of_free_electrons_eV": 5.38, "least_unscreened_plasma_energy_over_polarisations_eV": 5.33, "polarisation_of_plasmon_and_onset": "none, as they are those of the mean ε", "lowest_plasmon_eV": 14.2, "interband_onset_eV": null, "reflectance_percent": {"450 nm": 51, "550 nm": 48, "633 nm": 50, "650 nm": 50}, "permittivity_at_633_nm": {"ε1": -0.62, "ε2": 16}, "dip_in_reflectance": {"wavelength_nm": 520, "reflectance_percent": 48}, "interband_ε2": {"0.5 eV": 55, "0.75 eV": 48, "1 eV": 39, "1.25 eV": 23, "1.5 eV": 14, "2 eV": 15, "3 eV": 19, "5 eV": 5.9}, "plasmonic_quality_−ε1/ε2_at_633_nm": 0.04, "colour_CIELAB": {"L*": 75, "a*": 2, "b*": -3, "C*": 3}, "sunlight_absorbed_by_an_opaque_piece_percent": 39, "daylight_through_a_10_nm_film_percent": 28, "width_of_hyperbolic_range_eV": 0.0, "absorption_of_a_small_sphere_in_water_um2_per_um3": {"400 to 700 nm": 14, "700 to 1350 nm": 6.6}, "mean_interband_ε2_from_800_to_2500_nm": 35}, "ground_state": {"method": "r²SCAN", "program": "dft", "energy_above_hull_meV_per_atom": 50, "magnetic_order": "none"}, "notes_on_the_results": {"notes": ["The free electrons' plasma energy is 5.38 eV (5.4 across c and 5.3 along c). The mean ε₁ first rises through zero at 2.03 eV, but with an ε₂ of 15 that is too damped to count as a plasmon. The lowest zero that is sharp, or has little loss, is the plasmon at 14.20 eV.", "Up to 8 eV, the mean ε₂ of the transitions between bands has a local peak of 20 at 3.2 eV. It is already over 1 at 0.3 eV, the lowest energy that is looked at, so no onset is given. A clear window, in which it stays under 1 just above the plasmon, is looked for only where the plasmon lies under 5 eV.", "At 633 nm, by axis, ε is −3.0 + 19i across c and 4.1 + 10i along c. Depending on the polarisation, it reflects 56% across c and 38% along c, a contrast of 19 points by the unrounded values.", "Between 0.5 and 5 eV, a small sphere of it in water absorbs with its most prominent peak at 1.69 eV, where its cross-section for each volume is 14 μm² per μm³ and ε is −3.1 + 9.0i for the polarisation that absorbs most. By 5 eV that cross-section has risen further, to 54. The sphere's plasmon needs ε₁ near −3.5 and a small ε₂.", "From 1.78 eV to 2.27 eV, ε₁ is negative for one polarisation and positive for another, and that is the widest of several such stretches. But to count as hyperbolic it has to be larger in size than ε₂ in both, and no such range is 0.05 eV wide. Within that stretch it comes nearest at 2.00 eV, where ε is −3.0 + 18i across c and 5.0 + 11i along c."]}, "run_times": {"this_property": ["r²SCAN single point with independent-particle optics (4 atoms, 784 k-points, 196-point k-mesh for the optics, 58 bands, k·p interpolation between the k-points): 27 s on 4 vCPUs (AMD EPYC)."]}}